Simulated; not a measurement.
{"fragment": "CHCHCHC", "formula": "C4H3", "face": "C54-TiSi₂(131)", "about": "Part of a network of reactions for the thermal atomic layer deposition of TiSi2 on itself. The slab was cut from the crystal at rev-vdW-DF2's lattice (a = 4.805, b = 8.267, c = 8.541 Å), and is 7.5 Å thick, with its lowest 50% of atoms held and Si and Ti outermost. In rev-vdW-DF2 its surface energy is 10% above that of the lowest face that was tried, (111), at chemical potentials midway between those of the film's equilibria with its two neighbouring solids. In rev-vdW-DF2's tests of this slab with Cl, CO and an adatom, a finer k-mesh than the energies' moved an energy of adsorption by up to 0.01 eV (0.8%), a wider cell (where the site was the same) by 0.008 eV (0.5%), and more held layers by 0.01 eV (0.7%), where the percentages are of those energies' mean size. By rev-vdW-DF2's static energies this ending would take up more Si even at the film's Si-poor limit, so a lone fragment here binds to a face that would probably be partly covered. The film is taken to be this form of the crystal, though it may grow in another, or be amorphous.", "method": "Plane-wave PAW DFT. rev-vdW-DF2 made the structures and vibrations, from starts that learned potentials proposed, and r²SCAN+rVV10, optB88-vdW and RPBE are single points on those structures. optB88-vdW is close kin to rev-vdW-DF2, so their agreement shows little, and RPBE has no dispersion, so it binds large fragments too weakly. A star marks what is adsorbed. Each fragment is alone in its cell on a clean face, where a film that grows is crowded and rough. Energies are electronic, with no zero-point energy unless they say so. The slab is Ti24Si48, with its lowest 36 atoms held, in a cell of 1.11 nm² by 22.5 Å, with a dipole correction. Its k-mesh is 2×2 shifted for structures and 3×3 shifted for energies, which are extrapolated from a Gaussian smearing of 0.2 eV. Each energy had a search for lower electronic states. rev-vdW-DF2's also tested for a magnet, and the other methods have spin only where it found one. Free molecules and solids were relaxed in rev-vdW-DF2 too, in cells and meshes of their own, and each method has one cutoff for them and the slab. Atoms count as bonded within 1.22 times the sum of their covalent radii plus 0.1 Å, and hollows of different stacking aren't told apart. Wavenumbers are with the slab held still, so by the reduced mass the stretch of a bond to one of its atoms is too low, by up to about half where that atom is much the lighter.", "search": "The learned potential PET-MAD relaxed 112 starts, which were made by docking it at random sites. It then tried 64 changes to the lowest. Another learned potential relaxed 144 more starts. DFT relaxed 4 of the proposed structures.", "known_errors": ["Against 9 binding energies of H, O and small molecules on Ru, Rh and Ir, derived from measurements, the mean absolute error was 0.33 eV (29% of the mean size) in rev-vdW-DF2, 0.49 (43%) in r²SCAN+rVV10, 0.33 (29%) in optB88-vdW and 0.29 (25%) in RPBE. In rev-vdW-DF2, all of them were too strong. RPBE's error is mostly that of NH₃ and two alkanes, which it binds too weakly or not at all. In rev-vdW-DF2, 7 differences between them of over 0.2 eV (0.61 on average) were 25% off, and 100% had the right sign. So rev-vdW-DF2 missed our pass mark (0.2 eV and 25%, with differences under 50% off and 85% right in sign). Trends between faces are barely tested. No measured case had a halogen, a precursor or a large ligand, or was on Mo or a compound.", "A random 75 early fragments were searched again, about three times as hard and from another seed. In rev-vdW-DF2 that found a state over 0.1 eV lower (3% of a mean formation energy) in 6 of them, by at most 0.8 eV. The larger ones among them had had about 50 to 65 starts on PET-MAD, where later ones have 112."], "first_starts_that_became_something_else_on_PET-MAD": {"cyclo[CCH(CH)CH]*": 2, "cyclo[CCHCHCH]*": 1, "CHCHCCH*": 1, "cyclo[CH(C)CHCH]*": 1}, "formation_energy_eV": {"reaction": "4 CH4(g) → CHCHCHC* + 6.5 H2(g)", "rev-vdW-DF2": 3.51, "r²SCAN+rVV10": 4.02, "optB88-vdW": 3.51, "RPBE": 4.95, "range": "1.44 eV, 36% of their mean size (0.51 eV without RPBE)", "signs": "agree"}, "in_rev-vdW-DF2": {"bonded": "C to 2 Si and 2 Ti; C to 1 Ti (×2); C to 1 Si and 2 Ti", "bonds_to_the_slab_Å": {"C1–Si(s)": [1.84, 1.96], "C1–Ti(s)": [2.39, 2.43], "C2–Ti(s)": [2.34], "C4–Ti(s)": [2.36], "C6–Si(s)": [1.9], "C6–Ti(s)": [2.26, 2.42]}, "own_bonds_Å": {"C1–C2": 1.46, "C2–H3": 1.09, "C2–C4": 1.4, "C4–H5": 1.09, "C4–C6": 1.44, "C6–H7": 1.11}, "bader_charge_e": -2.83, "bader_charges_e": {"C1": -1.68, "C2": -0.12, "H3": 0.05, "C4": -0.12, "H5": 0.05, "C6": -1.04, "H7": 0.04}, "work_function_eV": {"clean": 4.38, "with_it": 4.14}, "d_band_centre_of_the_bonded_atoms_when_clean_eV": 1.14, "largest_move_of_a_slab_atom_Å": 0.43, "wavenumbers_cm-1": "194 226 288 371 381 466 526 649 725 751 786 856 1023 1065 1118 1198 1321 1401 2896 3061 3080", "poses_and_their_eV_above_it_on_the_structures_mesh": [["C to 2 Si and 2 Ti; C to 1 Ti (×2); C to 1 Si and 2 Ti", 0.0], ["C to 2 Si and 2 Ti; C to 1 Ti (×2); C to 1 Si and 1 Ti", 0.42], ["C to 2 Si and 1 Ti; C to 1 Ti (×2); C to 1 Si and 2 Ti", 0.44], ["C to 2 Si and 2 Ti; C to 1 Ti; C to 2 Si", 0.66]], "structure_Å": "C1 0.00 0.00 0.54; C2 -0.87 0.08 1.71; H3 -1.07 1.02 2.23; C4 -1.44 -1.14 2.09; H5 -2.10 -1.23 2.96; C6 -1.14 -2.28 1.26; H7 -1.47 -3.26 1.64; Si(s) -0.36 0.92 -1.01; Ti(s) 2.10 -0.22 -0.57; Ti(s) -2.29 -0.58 -0.03; Si(s) 0.32 -1.88 0.12; Ti(s) -1.54 -3.52 -0.59"}, "run_times": ["a search for a fragment's poses with the learned potential PET-MAD (79 atoms): 525 s on 16 vCPUs (Intel Xeon).", "relaxations with a learned potential, and not DFT (79 atoms): 23 s on one shared H100.", "rev-vdW-DF2 relaxation of a slab, 5 runs (72 to 79 atoms): 31 to 190 s each on 16 vCPUs (AMD EPYC, Intel Xeon).", "rev-vdW-DF2 single point on a slab, with a search for lower electronic states, 3 runs (72 to 79 atoms): 17 to 243 s each on 16 vCPUs (AMD EPYC, Intel Xeon).", "r²SCAN+rVV10 single point on a slab, with a search for lower electronic states, 2 runs (72 to 79 atoms): 97 to 323 s each on 16 vCPUs (AMD EPYC, Intel Xeon).", "optB88-vdW single point on a slab, with a search for lower electronic states, 2 runs (72 to 79 atoms): 41 to 65 s each on 16 vCPUs (AMD EPYC, Intel Xeon).", "RPBE single point on a slab, with a search for lower electronic states, 2 runs (72 to 79 atoms): 34 to 38 s each on 16 vCPUs (AMD EPYC, Intel Xeon).", "rev-vdW-DF2 force constants of an adsorbate by finite differences in the DFT code, 2 runs (79 atoms): 465 to 476 s each on 16 vCPUs (AMD EPYC, Intel Xeon)."]}